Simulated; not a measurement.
{"formula": "K2PtPu3O12", "space_group": "P1", "property": "magnetic ground state among collinear orders", "method": {"name": "r²SCAN", "program": "dft", "known_error": "On compounds of Ce, Yb and the actinides in our tests, it told rightly whether a magnet has a net moment or is an antiferromagnet in 29 of 41, and gave moments to 30 of 43 that have no magnetic order."}, "notes": ["The moments are spins alone, and a site's is that within a sphere whose radius is about 0.4 of its atom's shortest bond.", "A label such as Pu2 counts that element's sites, in the structure's order.", "The values with spin–orbit coupling rest on a further run, with no atom moved and the spins started along c. All the others leave it out. A small change in an actinide's spin doesn't show that the coupling matters little.", "A partly filled 5f shell has several states in r²SCAN, and a calculation can end in one that is up to 0.1 eV per atom above the lowest, with another gap and another ranking of the magnetic orders. An order of the 5f electrons can distort a crystal far more here than it really does: in our tests it strained a cubic one by 3.5%.", "The moments on plutonium are the spins alone, without the orbital moment, which opposes the spin and is usually as large or larger. The real moments on plutonium, and their order, may be quite different, or they may vanish.", "r²SCAN puts the filled 5f levels of plutonium too high and the empty ones too low, so the real gap may be much wider than r²SCAN's, as it was by 1.5 to 2 eV in our tests of three dioxides."], "caution": "Some of these results are doubtful; see the notes after them.", "values": {"magnetic_order": "ferrimagnetic", "kind_of_order_is_decided_in_this_method": false, "net_moment_μB_per_formula_unit": 2.0, "magnetisation_T": 0.072, "site_moments_μB": {"Pu2": 1.94, "Pu1": 1.85, "Pu3": -1.89, "O8": 0.09, "O9": 0.07, "O6": -0.08, "O11": -0.09, "O1": -0.08, "O4": -0.08, "O5": -0.11, "O12": -0.1, "O3": -0.09, "O2": -0.1, "O10": 0.08, "O7": 0.09}, "with_spin_orbit": {"sizes_of_spin_moments_μB": {"Pu": 1.74}, "net_spin_moment_μB_per_formula_unit": 1.87}, "without_it_on_the_same_k_points": {"sizes_of_spin_moments_μB": {"Pu": 1.89}, "net_spin_moment_μB_per_formula_unit": 2.0}, "list_of_orders_from_another_structure_or_filling": [{"order": "spins opposed in 2/3 of the Pu–Pu pairs at 3.89 Å, 2/3 at 6.28 Å and 1/3 at 6.74 Å", "energy_meV_per_magnetic_atom": -15.8}, {"order": "spins opposed in 2/3 of the Pu–Pu pairs at 3.89 Å, 1/3 at 6.28 Å and 1/3 at 6.74 Å", "energy_meV_per_magnetic_atom": -12.6}, {"order": "the ground state's order (spins opposed in 2/3 of the Pu–Pu pairs at 3.89 Å, 2/3 at 6.28 Å and 2/3 at 6.74 Å)", "energy_meV_per_magnetic_atom": -10.6}, {"order": "spins opposed in 2/3 of the Pu–Pu pairs at 3.89 Å, 1/3 at 6.28 Å and 2/3 at 6.74 Å", "energy_meV_per_magnetic_atom": -5.5}, {"order": "parallel spins", "energy_meV_per_magnetic_atom": 0}]}, "structure": {"cell": {"a": 7.526, "b": 7.536, "c": 7.541, "alpha": 63.46, "beta": 63.76, "gamma": 62.96}, "sites": [["K", "1a", 0, 0, 0], ["K", "1a", 0.2584, 0.2476, 0.3042], ["Pt", "1a", 0.7076, 0.6954, 0.4561], ["Pu", "1a", 0.2076, 0.6954, 0.4612], ["Pu", "1a", 0.7055, 0.196, 0.4599], ["Pu", "1a", 0.7064, 0.6907, 0.9567], ["O", "1a", 0.0121, 0.6388, 0.3874], ["O", "1a", 0.0515, 0.6355, 0.7442], ["O", "1a", 0.359, 0.7588, 0.1738], ["O", "1a", 0.4026, 0.7622, 0.5202], ["O", "1a", 0.4149, 0.3504, 0.5174], ["O", "1a", 0.646, 0.0012, 0.3913], ["O", "1a", 0.6519, 0.9783, 0.798], ["O", "1a", 0.6555, 0.6296, 0.7559], ["O", "1a", 0.7617, 0.7562, 0.1554], ["O", "1a", 0.7657, 0.3999, 0.1159], ["O", "1a", 0.7771, 0.3923, 0.5107], ["O", "1a", 0.9985, 0.0414, 0.3874]], "relaxed_in": "r²SCAN", "starting_structure": "a calculated one from the Alexandria database"}, "ground_state": {"method": "r²SCAN", "program": "dft", "energy_above_hull_meV_per_atom": 100}, "notes_on_the_results": {"notes": ["By their coarse meshes of k-points, the list's energies can be several meV off.", "The runs in the list of orders had another structure, spin state or filling of the orbitals than the ground state, so their energies don't measure the coupling of its spins.", "The crystal's relaxation began in space group R-3m with 18 atoms in the primitive cell, and didn't keep that symmetry.", "The magnetic order is undecided, since the order that was lowest in rougher runs has no final run on this structure. The values are for the lowest that has one. Spins are parallel out to 3.92 Å, and opposed in all of the Pu2–Pu3 pairs at 3.96 Å and in all of the Pu1–Pu3 pairs at 3.97 Å. The pairs that O bridges at over 140° are Pu–O–Pu at 3.97 Å (141 to 142°), all opposed.", "This is the lowest state found from 13 collinear starts. The list's distances and energies, per Pu, are from rougher runs with fewer k-points, on one structure from earlier in the search, far from the final one. With the two compared states relaxed and with the full k-points, this state lies 242 meV per Pu below parallel spins. The order that is lowest in the list ends 257 meV per Pu above this one. It seems to lack the change of structure that this one has. So that difference may be no coupling of the spins, and the pattern of the opposed spins is in doubt. The list leaves out further states, from +16.4 up. In the list, the state at 0 is a metal.", "This order ends lower than in the list, after a relaxation that strains the crystal by up to 2.4% and shifts atoms by up to 1.20 Å.", "Parallel spins gain 18.8 meV per Pu by a distortion that changes the crystal's symmetry, to which an opposed order led, and the comparison allows for that. Much of that gain may come from another filling of the f orbitals, and not from the atoms' moves.", "Its orders lie further apart than couplings of spins could put them, mostly by their fillings of the 5f orbitals, so the order is in doubt."]}}